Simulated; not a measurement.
{"formula": "Y2Cu2O2TeS", "space_group": "P4mm", "property": "elastic stiffness", "method": {"name": "r²SCAN, from the stresses under strains of about 1% with the atoms relaxed, at 0 K", "program": "dft", "known_error": "In our tests of r²SCAN on semiconductors and insulators without moments, the bulk modulus was typically 6% from the measured one (167 crystals), and the shear modulus 4%, mostly too high (57)."}, "notes": ["The constants are the independent ones, in Voigt's notation, with x along a and y in the plane of a and b.", "The first three moduli are a polycrystal's, as Hill's means of Reuss's and Voigt's bounds, and they give the sound speeds and the Debye temperature. The hydrostatic bulk modulus is a single crystal's, in the limit of zero pressure. The minimum conductivity is Cahill's estimate of what vibrations alone would carry in the same solid fully disordered, at high temperature, and isn't the crystal's.", "An elastically stable crystal can still have unstable vibrations.", "The values leave out spin–orbit coupling.", "The remaining notes are on the crystal's structure and ground state.", "r²SCAN puts Cu's and Ag's filled d levels too high, so such a compound's gap is typically 0.6 to 1.1 eV too narrow, and can close.", "With spin–orbit coupling a gap in r²SCAN is usually too narrow, so it needn't be nearer the real one than the gap without."], "values": {"bulk_modulus_GPa": 90.0, "shear_modulus_GPa": 37.7, "young_modulus_GPa": 99.2, "poisson_ratio": 0.32, "elastically_stable": true, "elastic_constants_GPa": {"C11": 190, "C12": 45.2, "C13": 57.5, "C33": 122, "C44": 23.5, "C66": 44.7}, "density_g_per_cm3": 6.11, "hydrostatic_bulk_modulus_GPa": 88.6, "bulk_modulus_bounds_GPa": [88.6, 91.4], "shear_modulus_bounds_GPa": [34.2, 41.1], "universal_anisotropy_index": 1.0, "bulk_over_shear_modulus": 2.39, "young_moduli_along_x_y_z_GPa": [161, 161, 94.1], "linear_compressibilities_along_x_y_z_per_TPa": [2.93, 2.93, 5.43], "longitudinal_sound_speed_km_per_s": 4.79, "transverse_sound_speed_km_per_s": 2.48, "mean_sound_speed_km_per_s": 2.78, "debye_temperature_K": 323, "minimum_lattice_thermal_conductivity_W_per_m_K": 0.83}, "structure": {"cell": {"a": 3.901, "c": 8.861}, "sites": [["Y", "1a", 0, 0, 0], ["Y", "1b", 0.5, 0.5, 0.2482], ["Cu", "2c", 0.5, 0, 0.6733], ["O", "2c", 0.5, 0, 0.1242], ["Te", "1a", 0, 0, 0.4635], ["S", "1b", 0.5, 0.5, 0.8219]], "relaxed_in": "r²SCAN", "starting_structure": "a calculated one from the Open Quantum Materials Database"}, "ground_state": {"method": "r²SCAN", "program": "dft", "energy_above_hull_meV_per_atom": 98, "magnetic_order": "none"}, "run_times": {"this_property": ["r²SCAN relaxation in a fixed cell for the elastic constants, 5 runs (8 atoms, 128 k-points): from 17 s (2 steps) to 42 s (5 steps) on 4 vCPUs (AMD EPYC), summing to 2.5 min."]}}